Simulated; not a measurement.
{"formula": "Sr2Pd6CuSi", "space_group": "C2/m", "property": "Bader charges", "method": {"name": "r²SCAN, with Bader's analysis of the density", "program": "our DFT code", "known_error": "In our tests on over 100 crystals, our DFT code's and VASP's mean charges of an element differed by 0.01 e in the median, and by about 0.3 e at most, in perchlorates, where our DFT code's match a calculation with all the electrons."}, "notes": ["Sites are numbered by element in the order of the structure's list, and are given only where an element's atoms differ by 0.05 e or more.", "A Bader charge is not an oxidation state: in a salt it's usually smaller, and in an alloy it also counts how the atoms share the space.", "Our own script averages the atoms' charges, and gives any maximum of the density on a bond between two like atoms of a non-metal or metalloid to those atoms.", "Electrons between the atoms, as in an electride, count as an atom's unless the density has a maximum there."], "structure": {"cell": {"a": 11.66, "b": 5.576, "c": 8.019, "beta": 130.14}, "sites": [["Sr", "4i", 0.2653, 0, 0.8046], ["Pd", "4i", 0.2511, 0, 0.3847], ["Pd", "8j", 0.009, 0.2458, 0.2747], ["Cu", "2a", 0, 0, 0], ["Si", "2d", 0, 0.5, 0.5]], "relaxed_in": "r²SCAN", "starting_structure": "a calculated one from the Alexandria database"}, "values": {"mean_charges_e": {"Sr": 1.42, "Pd": -0.62, "Cu": -0.08, "Si": 0.93}, "charges_of_unlike_sites_e": {"Pd1": -0.51, "Pd2": -0.67}, "mean_basin_volumes_Å3": {"Sr": 18.9, "Pd": 22.3, "Cu": 15.9, "Si": 12.1}}, "ground_state": {"method": "r²SCAN", "program": "our DFT code", "energy_above_hull_meV_per_atom": 102, "magnetic_order": "none"}, "run_times": {"this_property": ["Our DFT code, r²SCAN single point with Bader charges (10 atoms, 486 k-points): 12 s on 16 vCPUs (AMD EPYC)."]}}